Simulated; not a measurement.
{"formula": "V5Si3", "space_group": "P6_3/mcm", "property": "magnetocrystalline anisotropy and orbital moments", "method": {"name": "r²SCAN with spin–orbit coupling, in the projected form, by second variation, summed by tetrahedra, without the spins' canting", "program": "dft", "known_error": "On 20 ferromagnetic metals in our tests, given their measured structures and orders, it had the measured easy direction for 16 and the anisotropy constant within a factor of two for 10, but another order can reverse its sign. r²SCAN has no unique form for spins that can tilt. On 60 random magnets with small cells, in the DFT code but with smearing, older PAW data and coarser k-meshes, the spin–orbit part in its multicollinear form, which we trust less, differed from the projected form's by a median of 21%, and had the other sign for 6."}, "notes": ["The anisotropy is for 0 K, and includes the dipolar energy. We haven't tested the orbital moments against measurements.", "An element's sites are numbered as they come in the structure.", "The remaining notes are on the crystal's structure and ground state.", "A real form can lie above another if it is made at high pressure or temperature. DFT can also misrank two forms, as r²SCAN puts rutile above anatase, and hcp Co above bcc.", "r²SCAN can give a metal moments that are too large, or that the real one lacks, and can choose the wrong order."], "caution": "Some of these results are doubtful; see the notes after them.", "structure": {"cell": {"a": 7.105, "c": 4.802}, "sites": [["V", "4d", "1/3", "2/3", 0], ["V", "6g", 0.2463, 0, 0.25], ["Si", "6g", 0.6047, 0, 0.25]], "relaxed_in": "r²SCAN", "starting_structure": "a calculated one from the Materials Project"}, "values": {"anisotropy_constant_MJ_per_m3": 0.023, "anisotropy_energy_meV_per_magnetic_atom": 0.005, "easy_axis": "c", "direction_is_clear_of_the_k_point_error": false, "spin_magnetisation_T": 0.21, "orbital_moments_μB": {"spins along c": {"V1": -0.004, "V2": -0.009}, "spins along a": {"V1": -0.003, "V2": -0.011}}}, "ground_state": {"method": "r²SCAN", "program": "dft", "energy_above_hull_meV_per_atom": 45, "magnetic_order": "ferrimagnetic", "kind_of_order_is_decided_in_this_method": false}, "notes_on_the_results": {"notes": ["Spin–orbit coupling is added to the collinear state by second variation. In r²SCAN the spin moments within atomic spheres are V1 −0.28, V2 0.73 μB.", "The easy axis comes out as c. Spins at right angles to it, along a, cost 0.0050 meV per magnetic atom more, so K = 0.0228 MJ/m³, to within about 0.0252 from the k-points and how they are summed. K is too near its error, so which direction is easier isn't settled.", "In meV per magnetic atom, the energy along a less that along c is made of +0.0054 from spin–orbit coupling in second variation with smearing, −0.0047 from removing the smearing and +0.0042 from the dipolar fields between the atoms (without a sample's shape). Half the change in each element's spin–orbit energy is V +0.0065, Si −0.0002. That splits what two elements cause together equally between them, and would add up to the first part if second order were exact. The shares leave out what removing the smearing adds, so they are at best a rough guide to which element causes the anisotropy.", "Orbital moments are means over a site's atoms, projected on orthogonalised (Löwdin) atomic orbitals, in second variation, and positive where parallel to the atom's spin.", "The anisotropy field 2|K|/M would be 0.269 T and the hardness 0.79, but no field, magnetic hardness or energy product is given as a value, since K's sign isn't settled.", "The dipolar part is summed over the spin density of the run without spin–orbit coupling. It leaves out each atom's field on itself, taking an atom to be all the points that lie nearest to it.", "In its projected form, r²SCAN sees the spin density only along the direction that is being tested, so a tilt of the spins away from that direction has no exchange field. Symmetry lets the spins cant when they lie along some of these directions. The projected form leaves out the energy of that canting, which can exceed the whole anisotropy, and reverse its sign.", "The finest k-mesh has 1,728 points. The directions' energies are summed on it by tetrahedra, which have no smearing but converge more slowly with the k-mesh. The density, the spin and orbital moments and the elements' shares have a Gaussian smearing of 0.1 eV. The PAW data and the cutoff, of 429 eV, are the defaults of the DFT code.", "The remaining notes are on the crystal's structure and ground state.", "The crystal lies 45 meV per atom above another structure of this formula, a measured one (COD 1539602) in space group I4/mcm.", "The magnetic order is undecided, since the lowest states are too close to rank with confidence."]}, "run_times": {"this_property": ["r²SCAN single point (16 atoms, 216 k-points, spin-polarised): 42 s on 4 vCPUs (Intel Xeon).", "NumPy and SciPy, dipolar sum over the spin density: 15 s on 4 vCPUs (Intel Xeon).", "r²SCAN single point with force-theorem magnetic anisotropy, continued from the converged state (16 atoms, 216 k-points, 1,728-point k-mesh for the non-self-consistent bands, spin-polarised): 6.4 min on 4 vCPUs (Intel Xeon).", "Together these used 30 vCPU-minutes."]}}